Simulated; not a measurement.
{"formula": "LaYAuZn", "space_group": "P4mm", "property": "optical response and colour of a metal", "method": {"name": "r²SCAN", "program": "dft", "known_error": "In our tests on 21 metals, its reflectance near 633 nm missed the measured one by 4 percentage points in the median, but by 19 to 28 in copper, TiN and AuAl₂, and in an earlier test by 38 in VN."}, "notes": ["The spectrum is that of independent particles, without local fields or spin–orbit coupling. The free electrons' damping isn't calculated, but taken as 0.1 eV. The transitions between bands are smeared by 0.1 eV, and their lifetimes, which would smooth peaks and dips, are left out.", "A reflectance is a flat surface's at normal incidence, and the colour is that of its mirror reflection in daylight. They and ε are means over polarisations. The film is free-standing and has that mean ε, and the sunlight is AM1.5G. The sphere is far smaller than the wavelength, and a value for a range is a mean over photon energy. The dip is the lowest clear local minimum from 390 to 750 nm, and its place is only rough.", "r²SCAN puts the filled d bands of Au too high, so any transitions from them begin too low, in a true metal by some tenths of an eV. These are the figures of the magnetic order that is given, and can change much with that order. The plasma energy and colour can be far off if the moments are false. r²SCAN misplaces the f levels of La, so the transitions from or to them are unreliable.", "The lowest plasmon is taken as the first energy at which ε₁ rises through zero with an ε₂ under 2, or under 5 if that zero is sharp. The strongest peak of energy loss can lie far higher. Over 8 eV ε₁ often grazes zero, so the plasmon can be many eV wide, and another zero could have counted. Its energy hasn't been tested against measurement."], "caution": "The crystal's structure or ground state is in some doubt; see the notes after the results.", "structure": {"cell": {"a": 3.657, "c": 7.373}, "sites": [["La", "1a", 0, 0, 0], ["Y", "1a", 0, 0, 0.4993], ["Au", "1b", 0.5, 0.5, 0.7152], ["Zn", "1b", 0.5, 0.5, 0.274]], "relaxed_in": "r²SCAN", "starting_structure": "a calculated one from the Alexandria database"}, "values": {"unscreened_plasma_energy_of_free_electrons_eV": 3.7, "least_unscreened_plasma_energy_over_polarisations_eV": 3.04, "polarisation_of_plasmon_and_onset": "across c", "lowest_plasmon_eV": 11.94, "interband_onset_eV": null, "reflectance_percent": {"450 nm": 57, "550 nm": 52, "633 nm": 56, "650 nm": 56}, "permittivity_at_633_nm": {"ε1": -4.6, "ε2": 15}, "dip_in_reflectance": {"wavelength_nm": 530, "reflectance_percent": 52}, "interband_ε2": {"0.5 eV": 75, "0.75 eV": 57, "1 eV": 42, "1.25 eV": 28, "1.5 eV": 19, "2 eV": 15, "3 eV": 7.2, "5 eV": 5.6}, "plasmonic_quality_−ε1/ε2_at_633_nm": 0.31, "colour_CIELAB": {"L*": 78, "a*": 3, "b*": -3, "C*": 4}, "sunlight_absorbed_by_an_opaque_piece_percent": 39, "daylight_through_a_10_nm_film_percent": 30, "width_of_hyperbolic_range_eV": 0.0, "absorption_of_a_small_sphere_in_water_um2_per_um3": {"400 to 700 nm": 24, "700 to 1350 nm": 5.7}, "mean_interband_ε2_from_800_to_2500_nm": 42}, "ground_state": {"method": "r²SCAN", "program": "dft", "energy_above_hull_meV_per_atom": 29, "magnetic_order": "ferromagnetic", "kind_of_order_is_decided_in_this_method": false}, "notes_on_the_results": {"notes": ["The free electrons' plasma energy is 3.70 eV (4.0 across c and 3.0 along c). The plasmon is given for light polarised across c, where the crystal conducts best. That polarisation's ε₁ first rises through zero at 3.41 eV, but with an ε₂ of 6.0 that is too damped to count as a plasmon. The lowest zero that is sharp, or has little loss, is the plasmon at 11.94 eV.", "Up to 8 eV, the mean ε₂ of the transitions between bands has a local peak of 9.1 at 4.5 eV. For light polarised across c, the ε₂ of the transitions between bands is already over 1 at 0.3 eV, the lowest energy that is looked at, so no onset is given. A clear window, in which it stays under 1 just above the plasmon, is looked for only where the plasmon lies under 5 eV.", "Between 0.5 and 5 eV, a small sphere of it in water absorbs with its most prominent peak at 3.24 eV, where its cross-section for each volume is 47 μm² per μm³ and ε is −1.7 + 6.1i for the polarisation that absorbs most. By 5 eV that cross-section has risen further, to 82. The sphere's plasmon needs ε₁ near −3.5 and a small ε₂.", "From 3.27 eV to 4.45 eV, ε₁ is negative for one polarisation and positive for another, and that is the widest of several such stretches. But to count as hyperbolic it has to be larger in size than ε₂ in both, and no such range is 0.05 eV wide. Within that stretch it comes nearest at 4.28 eV, where ε is 1.2 + 8.0i across c and −1.2 + 7.6i along c.", "The remaining notes are on the crystal's structure and ground state.", "The magnetic order is undecided, since a rougher run with opposed spins, which are slight within the atomic spheres, ended near or below parallel spins and wasn't followed up. DFT often gives a metal weak moments that the real one lacks, so this one's may not be real."]}, "run_times": {"this_property": ["r²SCAN single point with independent-particle optics (4 atoms, 2,028 k-points, 1,014-point k-mesh for the optics, 74 bands, k·p interpolation between the k-points, spin-polarised): 2.6 min on 4 vCPUs (AMD EPYC)."]}}